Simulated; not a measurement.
{"formula": "C14H32N6", "space_group": "P-1", "property": "band gap", "method": {"name": "HSE06, without phonons or spin–orbit coupling, but for the values that name the coupling", "program": "dft", "known_error": "In our tests on crystals of molecules or rare-gas atoms, HSE06's gap was 2 to 4.6 eV narrower than our G₀W₀'s and 3.8 narrower than one measured band gap, though 0.3 above one edge of absorption."}, "notes": ["HSE06's band edges were sought on its k-mesh, at points where the ground state's bands lie at or near their edges, and where its own levels pointed to a narrower gap. So a place that symmetry doesn't fix is usually taken from those bands, and is only rough.", "Coordinates of k are in the reciprocal axes of the conventional cell."], "structure": {"cell": {"a": 6.14, "b": 6.347, "c": 10.465, "alpha": 98.66, "beta": 92.85, "gamma": 109.96}, "sites": [["C", "2i", 0.0273, 0.4737, 0.0665], ["C", "2i", 0.0383, 0.8054, 0.3427], ["C", "2i", 0.1775, 0.6599, 0.2898], ["C", "2i", 0.3521, 0.1814, 0.4091], ["C", "2i", 0.4047, 0.0402, 0.8444], ["C", "2i", 0.4364, 0.7105, 0.1192], ["C", "2i", 0.423, 0.7586, 0.6564], ["H", "2i", 0.0246, 0.804, 0.4465], ["H", "2i", 0.0822, 0.3233, 0.0524], ["H", "2i", 0.0958, 0.4829, 0.305], ["H", "2i", 0.1318, 0.5752, 0.8851], ["H", "2i", 0.1403, 0.267, 0.7058], ["H", "2i", 0.1683, 0.0374, 0.2294], ["H", "2i", 0.1767, 0.9093, 0.6806], ["H", "2i", 0.2423, 0.0243, 0.8888], ["H", "2i", 0.2847, 0.6376, 0.5837], ["H", "2i", 0.3523, 0.7289, 0.3421], ["H", "2i", 0.3361, 0.3437, 0.4518], ["H", "2i", 0.3687, 0.0958, 0.4903], ["H", "2i", 0.4307, 0.6612, 0.0141], ["H", "2i", 0.4412, 0.6634, 0.734], ["H", "2i", 0.4875, 0.9395, 0.8918], ["H", "2i", 0.5155, 0.6032, 0.1642], ["N", "2i", 0.1373, 0.0421, 0.3243], ["N", "2i", 0.1994, 0.6685, 0.1514], ["N", "2i", 0.3506, 0.9481, 0.7057]], "relaxed_in": "r²SCAN+rVV10", "starting_structure": "a measured one from the Crystallography Open Database"}, "values": {"band_gap_eV": 5.2, "gap_type": "indirect", "valence_top_at": "near k = (0.53, −0.19, 0.25)", "conduction_bottom_at": "zone-boundary point k = (0, 0.5, −0.5)", "least_direct_gap_eV": 5.38, "least_direct_gap_at": "zone-boundary point k = (0.5, −0.5, 0.5)", "band_gap_with_spin_orbit_eV": 5.21}, "ground_state": {"method": "r²SCAN+rVV10", "program": "dft", "energy_above_hull_meV_per_atom": 149, "band_gap_eV": 4.13, "magnetic_order": "none"}, "notes_on_the_results": {"notes": ["The gap with spin–orbit coupling is HSE06's, plus the 0.01 eV that the coupling adds to the gap in r²SCAN on this structure.", "The remaining notes are on the crystal's structure and ground state.", "Its volume ends 6% smaller than in the measured structure from which it began. The calculation leaves out thermal and zero-point expansion."]}, "run_times": {"this_property": ["HSE06 single point with band energies (52 atoms, 18 k-points, bands at 7 k-points): 16 s on 16 vCPUs (AMD EPYC).", "r²SCAN single point, 2 runs (52 atoms): 4 s (24 k-points) and 10 s (120 k-points) on 16 vCPUs (AMD EPYC).", "r²SCAN single point with band energies, 2 runs (52 atoms, 24 k-points): 6 s (bands at 37 k-points) and 8 s (bands at 77 k-points) on 16 vCPUs (AMD EPYC).", "r²SCAN+SOC single point with band energies (52 atoms, 24 k-points, with a search for the band edges over many further k-points): 47 s on 16 vCPUs (Intel Xeon).", "Together these used 24 vCPU-minutes.", "Of these, the runs added for a study of the band edges with spin–orbit coupling (methods run: r²SCAN, r²SCAN+SOC) used 20 vCPU-minutes.", "A calculation may also rest on runs that weren't added for it."]}}